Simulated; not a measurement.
{"material": "BaZnGe", "space_group": "P6_3/mmc (194)", "method": "Plane-wave PAW DFT in our DFT code, on a perfect, fully ordered crystal, which may really be disordered, or stable only at another pressure or temperature. The main method, r²SCAN, relaxed it at 0 K within its space group, and searched its primitive cell for a lower electronic or magnetic state. Its Fermi surface is in r²SCAN, PBEsol, LAK (the meta-GGA of Lebeda, Aschebrock and Kümmel), HSE06 and r²SCAN with spin–orbit coupling, all from that structure and any moments, with no further search. Spin–orbit coupling is left out unless it's named. The interpolated bands were cut into sheets at a row of energies, for a thermal mean at 295 K, and Chambers's formula was summed over the electrons' semiclassical orbits on them, without magnetic breakdown. Except in any section on phonons, the scattering isn't calculated. Every state is assumed to have either the same mean free path λ or the same relaxation time, whose size then cancels from the weak-field Hall coefficient.", "definitions": "The Hall tensor R is that of E = (R B) × J, and is negative for electrons. Its mean is a third of its trace. The Hall density is 1/|eR|, from that mean, and counts the carriers only for a single round pocket. ρλ is the resistivity times an equal path, and its mean is that of the mean conductivity. The Hall mobility is the size of the mean R over the mean resistivity, so in an anisotropic metal it mixes directions. It's left out where the anisotropy is extreme, or puts it above the mobility for every choice of axes. The ballistic conductance is per area of the named plane. x lies along a, y in the plane of a and b, and z at right angles to both.", "tests": "Our tests, as shares of a Hall tensor's largest component (or of 0.5e-10 m³/C, if that is more), for assumed scattering: in the main method, finer meshes and sheets moved about 4,000 metals' tensors at 0 K by a median 0.3%, about one in 100 by over 10%, and the worst by 56%. Our own sum over the triangles stands in for the orbits where the usual sheets failed, where ρλ differs over tenfold between directions, or where the tensors at 0 and 295 K lie very far apart. In PBEsol, VASP with BoltzTraP2 repeated 131 cells of up to 8 atoms within a median 2.5% for equal paths and 5% for equal times, though a tenth were over about 20% off, and the worst 73%. The finer settings moved the mean transverse magnetoresistance at 100 T nm by a median 0.3% of itself and up to 20%, where it's over 0.001%. HSE06's k-mesh is twice as coarse as the others', and neither it nor the phonons' meshes were tested.", "lab_check": "Our Hall coefficients missed their lab check, which was fixed beforehand for equal paths. In 15 nonmagnetic compounds at room temperature, two of them silicides and none an aluminide, the main method's differed from the measured ones by a median 59%, with one sign wrong, and 5 of 14 elements' signs were wrong too. For equal times the compounds' differed by 57%, with no sign wrong. With the phonons' own scattering they differed by 39%, with no sign wrong, in the 14 that gave a value. Most of the measurements are of films or were read off figures, and three doubtful ones were left out. Other studies of three of our worst misses, which we looked for only afterwards, differ from those used by up to tenfold and lie nearer to ours, so these figures may overstate our errors up to twofold.", "series": ["Crystals in P6_3/mmc with 2 Ba, 2 Zn and 2 X in the primitive cell: Hall coefficients"], "doubts": ["Some of these results are doubtful; see the notes after them."], "with_the_phonons'_scattering": "Its phonons weren't calculated, so its stability is unchecked too.", "Hall_coefficient_at_295_K_for_assumed_scattering_1e-10_m3_C": {"r²SCAN": {"equal_mean_free_paths": {"field along a": -29.5, "field along c": 12.4, "mean": -15.5}, "equal_relaxation_times": {"field along a": -9.98, "field along c": 83.9, "mean": 21.3}}, "PBEsol": {"equal_mean_free_paths": {"field along a": -20.5, "field along c": 7.95, "mean": -11.0}, "equal_relaxation_times": {"field along a": -8.15, "field along c": 58.0, "mean": 13.9}}, "LAK": {"equal_mean_free_paths": {"field along a": -34.0, "field along c": 14.2, "mean": -17.9}, "equal_relaxation_times": {"field along a": -6.66, "field along c": 96.7, "mean": 27.8}}, "HSE06": {"equal_mean_free_paths": {"field along a": -42.9, "field along c": 17.4, "mean": -22.8}, "equal_relaxation_times": {"field along a": -4.41, "field along c": 125.0, "mean": 38.7}}, "r²SCAN with spin–orbit coupling": {"equal_mean_free_paths": {"field along a": -30.8, "field along c": 11.7, "mean": -16.7}, "equal_relaxation_times": {"field along a": -11.1, "field along c": 77.8, "mean": 18.6}}}, "its_mean_for_equal_paths": {"sign": "All 5 methods with a value have it negative, though they share that assumption.", "range_across_methods_1e-10_m3_C": 11.8, "as_percent_of_their_mean_size": 70.0, "equal_times_give_the_opposite_sign_in": ["r²SCAN", "PBEsol", "LAK", "HSE06", "r²SCAN with spin–orbit coupling"]}, "by_band_in_r²SCAN_for_equal_paths": {"about": "The bands near the Fermi level, upwards in energy, but for those with next to no part. Two that a screw axis sticks together on a face of the zone count as one.", "bands": [{"percent_of_the_conductivity": 1.7, "part_of_the_mean_Hall_coefficient_1e-10_m3_C": 5.12}, {"percent_of_the_conductivity": 43.9, "part_of_the_mean_Hall_coefficient_1e-10_m3_C": 20.4}, {"percent_of_the_conductivity": 54.4, "part_of_the_mean_Hall_coefficient_1e-10_m3_C": -41.0}]}, "magnetoresistance": {"about": "The rise of the resistivity in a field, in % and to no finer than 0.001, for equal paths. It depends only on the field times the path. A mean is over fields and currents along x, y and z. These values have no lab check.", "transverse_mean": {"r²SCAN": {"100 T nm": 1.6, "1000 T nm": 69.0}, "PBEsol": {"100 T nm": 1.5, "1000 T nm": 56.0}, "LAK": {"100 T nm": 1.5, "1000 T nm": 80.0}, "HSE06": {"100 T nm": 1.5, "1000 T nm": 94.0}, "r²SCAN with spin–orbit coupling": {"100 T nm": 2.3, "1000 T nm": 70.0}}, "longitudinal_mean": {"r²SCAN": {"100 T nm": 0.14, "1000 T nm": 3.7}, "PBEsol": {"100 T nm": 0.16, "1000 T nm": 4.3}, "LAK": {"100 T nm": 0.12, "1000 T nm": 3.6}, "HSE06": {"100 T nm": 0.12, "1000 T nm": 3.5}, "r²SCAN with spin–orbit coupling": {"100 T nm": 0.13, "1000 T nm": 3.6}}, "in_r²SCAN_at_100_T_nm": {"field along x": {"current along x": 0.15, "current along y": 0.73, "current along z": 2.3}, "field along y": {"current along x": 0.73, "current along y": 0.15, "current along z": 2.3}, "field along z": {"current along x": 1.9, "current along y": 1.9, "current along z": 0.13}}}, "Fermi_surface": {"r²SCAN": {"rho_lambda_1e-16_ohm_m2": {"along a": 57.0, "along c": 137.0, "mean": 70.8}, "mean_speed_1e5_m_s": 4.98, "ballistic_conductance_1e15_S_m2": {"(0001)": 0.0648, "(10-10)": 0.12, "(11-20)": 0.12, "(10-11)": 0.115}}, "PBEsol": {"rho_lambda_1e-16_ohm_m2": {"along a": 41.9, "along c": 107.0, "mean": 52.6}, "mean_speed_1e5_m_s": 4.63, "ballistic_conductance_1e15_S_m2": {"(0001)": 0.0818, "(10-10)": 0.162, "(11-20)": 0.162, "(10-11)": 0.156}}, "LAK": {"rho_lambda_1e-16_ohm_m2": {"along a": 66.8, "along c": 153.0, "mean": 82.3}, "mean_speed_1e5_m_s": 4.95, "ballistic_conductance_1e15_S_m2": {"(0001)": 0.0579, "(10-10)": 0.103, "(11-20)": 0.103, "(10-11)": 0.099}}, "HSE06": {"rho_lambda_1e-16_ohm_m2": {"along a": 79.8, "along c": 181.0, "mean": 98.2}, "mean_speed_1e5_m_s": 5.18, "ballistic_conductance_1e15_S_m2": {"(0001)": 0.0494, "(10-10)": 0.0861, "(11-20)": 0.0864, "(10-11)": 0.0829}}, "r²SCAN with spin–orbit coupling": {"rho_lambda_1e-16_ohm_m2": {"along a": 57.2, "along c": 140.0, "mean": 71.3}, "mean_speed_1e5_m_s": 4.9, "ballistic_conductance_1e15_S_m2": {"(0001)": 0.0643, "(10-10)": 0.12, "(11-20)": 0.12, "(10-11)": 0.115}}}, "at_0_K": {"Hall_coefficient_1e-10_m3_C": {"r²SCAN": {"equal_mean_free_paths": {"field along a": -30.1, "field along c": 12.2, "mean": -16.0}, "equal_relaxation_times": {"field along a": -10.3, "field along c": 85.0, "mean": 21.5}}, "PBEsol": {"equal_mean_free_paths": {"field along a": -20.8, "field along c": 7.82, "mean": -11.2}, "equal_relaxation_times": {"field along a": -8.22, "field along c": 58.7, "mean": 14.1}}, "LAK": {"equal_mean_free_paths": {"field along a": -35.2, "field along c": 13.8, "mean": -18.8}, "equal_relaxation_times": {"field along a": -7.14, "field along c": 97.6, "mean": 27.8}}, "HSE06": {"equal_mean_free_paths": {"field along a": -44.2, "field along c": 16.8, "mean": -23.9}, "equal_relaxation_times": {"field along a": -5.18, "field along c": 126.0, "mean": 38.5}}, "r²SCAN with spin–orbit coupling": {"equal_mean_free_paths": {"field along a": -31.5, "field along c": 11.5, "mean": -17.2}, "equal_relaxation_times": {"field along a": -11.4, "field along c": 78.9, "mean": 18.7}}}, "largest_change_of_a_component_with_finer_meshes_and_sheets_in_r²SCAN": {"equal_mean_free_paths": {"1e-10_m3_C": 0.14, "percent_of_the_largest_component": 0.5}, "equal_relaxation_times": {"1e-10_m3_C": 0.16, "percent_of_the_largest_component": 0.2}}}, "copper_calculated_likewise": {"Hall_coefficient_at_295_K_1e-10_m3_C": {"with_the_phonons'_scattering": {"r²SCAN": -0.399, "PBEsol": -0.389, "RPBE": -0.477}, "equal_mean_free_paths": {"r²SCAN": -0.357, "PBEsol": -0.358, "LAK": -0.35, "HSE06": -0.375}, "equal_relaxation_times": {"r²SCAN": -0.452, "PBEsol": -0.453, "LAK": -0.444, "HSE06": -0.472}}, "transverse_magnetoresistance_at_100_T_nm_percent": {"r²SCAN": 0.027, "PBEsol": 0.027, "LAK": 0.027, "HSE06": 0.028}}, "structure_in_r²SCAN": {"conventional_cell": {"lengths_A": [4.4246, 4.4246, 9.7796], "angles_deg": [90.0, 90.0, 120.0]}, "primitive_vectors_A": [[4.4246, 0.0, 0.0], [-2.2123, 3.8318, 0.0], [0.0, 0.0, 9.7796]], "fractional_sites": [["Ba", 0.0, 0.0, 0.0], ["Ba", 0.0, 0.0, 0.5], ["Zn", 0.3333, 0.6667, 0.25], ["Zn", 0.6667, 0.3333, 0.75], ["Ge", 0.3333, 0.6667, 0.75], ["Ge", 0.6667, 0.3333, 0.25]]}, "notes_on_the_results": {"doubts": ["The mean Hall coefficient's sign depends on the scattering: r²SCAN's for equal paths is the opposite of that for equal times, and so may be wrong.", "In r²SCAN its bands' parts of the mean Hall coefficient for equal paths nearly cancel, so unequal scattering could change even its sign.", "In r²SCAN its ρλ differs 2.4-fold between directions, so a polycrystal's Hall coefficient can lie far from this mean."]}, "run_times": ["r²SCAN relaxation of the crystal, with a search for lower electronic states, in our DFT code (6 atoms): 34 s on 32 vCPUs (AMD EPYC).", "r²SCAN Fermi sheets at 295 K, with their orbits in a magnetic field, in our DFT code (6 atoms): 312 s on 16 vCPUs (Intel Xeon).", "r²SCAN Fermi sheets at 0 K, with their orbits in a magnetic field, in our DFT code, 2 runs (6 atoms): 20 to 77 s each on 16 vCPUs (Intel Xeon).", "PBEsol Fermi sheets at 295 K, with their orbits in a magnetic field, in our DFT code (6 atoms): 96 s on 16 vCPUs (AMD EPYC).", "PBEsol Fermi sheets at 0 K, with their orbits in a magnetic field, in our DFT code (6 atoms): 31 s on 16 vCPUs (Intel Xeon).", "LAK Fermi sheets at 295 K, with their orbits in a magnetic field, in our DFT code (6 atoms): 132 s on 16 vCPUs (Intel Xeon).", "LAK Fermi sheets at 0 K, with their orbits in a magnetic field, in our DFT code (6 atoms): 13 s on 16 vCPUs (Intel Xeon).", "HSE06 Fermi sheets at 295 K, with their orbits in a magnetic field, in our DFT code (6 atoms): 112 s on 16 vCPUs (AMD EPYC).", "HSE06 Fermi sheets at 0 K, with their orbits in a magnetic field, in our DFT code (6 atoms): 63 s on 16 vCPUs (Intel Xeon).", "r²SCAN with spin–orbit coupling Fermi sheets at 295 K, with their orbits in a magnetic field, in our DFT code (6 atoms): 211 s on 16 vCPUs (Intel Xeon).", "r²SCAN with spin–orbit coupling Fermi sheets at 0 K, with their orbits in a magnetic field, in our DFT code (6 atoms): 32 s on 16 vCPUs (AMD EPYC)."]}